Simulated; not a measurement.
{"formula": "CsBi4Te6", "space_group": "C2/m", "property": "the gap and the moments in a hybrid functional", "method": {"name": "a hybrid functional, starting from the crystal as relaxed in r²SCAN+rVV10", "program": "dft", "settings": {"hybrid": "B3LYP"}, "run_in": "B3LYP", "as_run": ["The DFT code calculated the crystal as relaxed in r²SCAN+rVV10, with no atom moved, in B3LYP, which has 20% exact exchange at every range, with parameters fitted to molecules."], "in_general": "Bands and any moments are made self-consistent in the hybrid from the ground state's magnetic order, with atoms held and without spin–orbit coupling. The less a crystal screens, the more exact exchange it needs. In our tests against 125 nonmagnetic solids' measured gaps, HSE06 was mostly nearer where PBE0 gave under 5 eV, which averaged 0.5 too wide. PBE0 was nearer above. Beyond 6.5 eV both fell short. The DFT code gives the levels and the moments, and our own scripts find the band edges among them.", "caveats": ["Spin–orbit coupling, which is left out, may narrow or close this gap. In our tests on 266 insulators with bismuth, pooled over methods from PBE and r²SCAN to hybrids and G₀W₀, it took 0.45 eV off the gap in the median, and up to 1.7."]}, "notes": ["The DFT code calculated the crystal as relaxed in r²SCAN+rVV10, with no atom moved, in B3LYP, which has 20% exact exchange at every range, with parameters fitted to molecules."], "values": {"band_gap_by_B3LYP_in_eV": 1.08}, "structure": {"cell": {"a": 52.026, "b": 4.397, "c": 14.53, "beta": 101.23}, "sites": [["Cs", "4i", 0.0542, 0, 0.0111], ["Cs", "4i", 0.3129, 0, 0.9845], ["Bi", "4i", 0.0149, 0, 0.2931], ["Bi", "4i", 0.0404, 0, 0.6387], ["Bi", "4i", 0.1359, 0, 0.2515], ["Bi", "4i", 0.1634, 0, 0.5912], ["Bi", "4i", 0.2646, 0, 0.2431], ["Bi", "4i", 0.2873, 0, 0.5894], ["Bi", "4i", 0.3848, 0, 0.223], ["Bi", "4i", 0.4105, 0, 0.5605], ["Te", "4i", 0.0808, 0, 0.2882], ["Te", "4i", 0.1055, 0, 0.6006], ["Te", "4i", 0.1244, 0, 0.9186], ["Te", "4i", 0.2027, 0, 0.2576], ["Te", "4i", 0.2251, 0, 0.575], ["Te", "4i", 0.2393, 0, 0.8976], ["Te", "4i", 0.3242, 0, 0.2592], ["Te", "4i", 0.346, 0, 0.5721], ["Te", "4i", 0.3775, 0, 0.8881], ["Te", "4i", 0.4418, 0, 0.2182], ["Te", "4i", 0.4665, 0, 0.5345], ["Te", "4i", 0.4922, 0, 0.8523]], "relaxed_in": "r²SCAN+rVV10", "starting_structure": "a measured one from the Crystallography Open Database"}, "notes_on_the_results": {"notes": ["Band gap (B3LYP): 1.08 eV, indirect, from Γ to a point near k = (0.45, 0, −0.16). At their nearest, the two edges' k-points lie 0.08 Å⁻¹ apart. The least direct gap is 1.11 eV, at a point near k = (0.52, 0, −0.04). Spin–orbit coupling, which is left out, may narrow or close this gap. In our tests on 266 insulators with bismuth, pooled over methods from PBE and r²SCAN to hybrids and G₀W₀, it took 0.45 eV off the gap in the median, and up to 1.7. r²SCAN+rVV10's own gap is 0.54 eV, and its least direct gap is 0.56 eV. Here k is in the reciprocal axes of the conventional cell."]}, "run_times": {"this_calculation": ["B3LYP single point (44 atoms, 10 k-points): 4.0 min on 32 vCPUs (Intel Xeon).", "B3LYP single point with band energies (44 atoms, 10 k-points, bands at 3 k-points): 2.3 min on 32 vCPUs (AMD EPYC).", "Together these used 3.4 vCPU-hours."]}}